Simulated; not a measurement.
{"formula": "Fe3Ni12Al", "space_group": "P4/mmm", "property": "plasma frequency and Fermi velocity", "method": {"name": "r²SCAN", "program": "The DFT code and BoltzTraP2 26.3.1", "known_error": "In our tests on 28 metals, its plasma frequencies missed the measured ones by 13% in the median and were mostly too high, most of all in the magnets Fe and FeSn, at 1.7 and 2.6 times the measured."}, "notes": ["BoltzTraP2 interpolated the bands from 5103 irreducible k-points. The sums over the Fermi surface are at 300 K, without spin–orbit coupling. The plasma frequency is Drude's, unscreened. All electrons are taken to have one mean free path λ, which isn't calculated. Correlations that make electrons heavier are left out.", "These are the figures of the magnetic order that is given, and can change much with that order.", "The remaining notes are on the crystal's structure and ground state.", "r²SCAN can give a metal moments that are too large, or that the real one lacks, and can choose the wrong order."], "structure": {"cell": {"a": 3.518, "c": 14.064}, "sites": [["Fe", "1a", 0, 0, 0], ["Fe", "2g", 0, 0, 0.2502], ["Ni", "1c", 0.5, 0.5, 0], ["Ni", "1d", 0.5, 0.5, 0.5], ["Ni", "2h", 0.5, 0.5, 0.2492], ["Ni", "4i", 0, 0.5, 0.1247], ["Ni", "4i", 0, 0.5, 0.373], ["Al", "1b", 0, 0, 0.5]], "relaxed_in": "r²SCAN", "starting_structure": "a calculated one from the Alexandria database"}, "values": {"plasma_frequency_eV": 5.07, "rms_fermi_velocity_1e5_m_per_s": 4.57, "resistivity_times_mean_free_path_1e-16_ohm_m2": 11.2, "lowest_plasma_frequency_eV": 4.69, "highest_plasma_frequency_eV": 5.26, "resistivity_times_mean_free_path_along_best_axis_1e-16_ohm_m2": 10.3, "resistivity_times_mean_free_path_along_worst_axis_1e-16_ohm_m2": 13.6, "spin_polarisation_of_current_percent": 65}, "ground_state": {"method": "r²SCAN", "program": "dft", "energy_above_hull_meV_per_atom": 0, "magnetic_order": "ferromagnetic"}, "notes_on_the_results": {"notes": ["The plasma frequency is 5.26 eV in the ab plane and 4.69 along c, with a root mean square of 5.07.", "The resistivity times λ is 10.3 × 10⁻¹⁶ Ω m² in the ab plane and 13.6 along c, with a harmonic mean of 11.2.", "The mean plasma frequency is 4.61 eV for the majority spin and 2.12 eV for the minority spin, which add in squares. In these sums the two spins have 0.15 and 0.37 states per eV and atom, with root-mean-square velocities of 7.78 and 2.26 × 10⁵ m/s. With one relaxation time, the current's spin polarisation is 65%, in favour of the majority spin."]}, "run_times": {"this_property": ["r²SCAN single point with band energies, 47 runs (16 atoms, 1,176 k-points, spin-polarised): from 40 s (bands at 160 k-points) to 97 s (bands at 237 k-points) on 16 vCPUs, summing to 51 min.", "BoltzTraP2, band interpolation and Boltzmann transport, 5 runs (16 atoms): from 29 s (28 bands, 57 irreducible k-points) to 68 s (29 bands, 1,890 irreducible k-points) on 4 vCPUs (Intel Xeon), summing to 3.6 min.", "BoltzTraP2, band interpolation and Boltzmann transport (16 atoms, 29 bands, 5,103 irreducible k-points): 3.3 min on 32 vCPUs (Intel Xeon).", "Together these used 16 vCPU-hours."]}}